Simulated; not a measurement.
{"formula": "CdIn2SnAs4", "space_group": "I-42m", "property": "lattice thermal conductivity", "of": {"temperature_K": 600}, "method": {"name": "the phonons' Boltzmann equation with three-phonon, four-phonon and isotope scattering but none by electrons, and wave-like tunnelling between branches, on forces from r²SCAN+rVV10", "program": "The DFT code, phono3py 4.13 and FourPhonon 1.3, with our own scripts for the force constants", "known_error": "In our test of r²SCAN near 300 K on 44 crystals that are bonded in three dimensions, it lay typically 13% above single crystals' measured values and 50% above polycrystals', and one in ten was off by a factor of 2. None of those was a metal or a magnet, or held hydrogen."}, "notes": ["The crystal is taken as perfectly ordered, and any mixing of its elements on one kind of site, as in a solid solution, would usually lower the conductivity, and greatly if their masses differ widely.", "The conductivity is a mean over directions, for the perfect lattice as it is at 0 K, whether or not that survives to this temperature.", "The force constants were fitted to the forces in 140 randomly displaced supercells, without the long-range forces of Born charges, which need a gap.", "The strongest bonds set the cubic forces' share, which says little of a loosely held atom.", "The carriers' medians are weighted by the heat that each mode carries, and that of the free path needn't be the product of the other two. These medians follow whichever modes still carry the heat, so more scattering can raise them.", "Branches are counted from the lowest at each wavevector.", "The phonons' mesh has 1,210 wavevectors, and a listed mode's share of the heat is that of all its equivalent wavevectors together. The modes nearest Γ also stand for the longer waves that the mesh misses, so their shares, and those of the lowest frequencies, depend on the mesh. The four-phonon rates are sampled at random, so the lifetime and share of a mode that is scattered mostly that way can be far off.", "Tunnelling between branches is in the conductivity, and is left out of the shares of the heat and of the medians.", "The grains' walls are taken to scatter every phonon. The values by axis within one grain have the bulk crystal's tunnelling.", "The heat capacity and the diffusivity too are the vibrations' alone.", "The supercells' electrons are smeared by 0.2 eV, which weakens any anomaly that comes from the Fermi surface.", "Wavevectors q are in the reciprocal axes of the conventional cell.", "The values leave out spin–orbit coupling."], "caution": "Some of these results are doubtful; see the notes after them.", "structure": {"cell": {"a": 6.101, "c": 12.059}, "sites": [["Cd", "2a", 0, 0, 0], ["In", "4d", 0, 0.5, 0.25], ["Sn", "2b", 0, 0, 0.5], ["As", "8i", 0.248, 0.248, 0.3757]], "relaxed_in": "r²SCAN+rVV10", "starting_structure": "a calculated one, made by putting other elements into a structure from the Materials Project or the Crystallography Open Database and relaxing it with the learned potential PET-OMat"}, "values": {"conductivity_W_per_m_K": 5.1, "conductivity_by_axis_W_per_m_K": {"a": 5.1, "b": 5.1, "c": 5.0}, "isotopically_pure_conductivity_W_per_m_K": 5.1, "conductivity_in_100_nm_grains_W_per_m_K": 2.5, "conductivity_by_axis_within_one_100_nm_grain_W_per_m_K": {"a": 2.5, "b": 2.5, "c": 2.4}, "frequency_below_which_heat_is_carried_in_100_nm_grains_cm-1": {"50%": 41, "90%": 108}, "percent_of_heat_by_the_lowest_three_branches_in_100_nm_grains": 59, "lattice_thermal_diffusivity_mm2_per_s": 3.5, "isochoric_heat_capacity_MJ_per_m3_K": 1.46, "heat_carriers": {"median_free_path_nm": 130, "median_speed_km_per_s": 2.1, "median_lifetime_ps": 59, "percent_of_heat_capacity_that_carries_half_the_heat": 0.58}, "frequency_below_which_heat_is_carried_cm-1": {"50%": 30, "90%": 78}, "percent_of_heat_by_frequency_cm-1": {"0 to 20": 28, "20 to 40": 44, "40 to 60": 11, "60 to 80": 7, "80 to 100": 4, "100 to 120": 3, "over 120": 3}, "percent_of_heat_by_branch": {"1": 29, "2": 31, "3": 19, "4": 2, "5": 2, "6": 3, "7 to 24": 15}, "modes_that_carry_the_most_heat": [{"branch": 2, "at": "q = (1/11, 0, 0)", "equivalent_wavevectors": 4, "frequency_cm-1": 12, "speed_km_per_s": 2.4, "lifetime_ps": 390, "percent_of_heat": 4.9}, {"branch": 3, "at": "q = (1/11, 0, 0)", "equivalent_wavevectors": 4, "frequency_cm-1": 19, "speed_km_per_s": 3.8, "lifetime_ps": 140, "percent_of_heat": 4.5}, {"branch": 1, "at": "q = (1/11, 0, 0)", "equivalent_wavevectors": 4, "frequency_cm-1": 12, "speed_km_per_s": 2.4, "lifetime_ps": 300, "percent_of_heat": 3.6}, {"branch": 2, "at": "q = (1/11, 0, 1/5)", "equivalent_wavevectors": 8, "frequency_cm-1": 18, "speed_km_per_s": 2.4, "lifetime_ps": 150, "percent_of_heat": 3.5}, {"branch": 3, "at": "q = (1/11, 1/11, 0)", "equivalent_wavevectors": 4, "frequency_cm-1": 29, "speed_km_per_s": 4.0, "lifetime_ps": 110, "percent_of_heat": 3.3}, {"branch": 3, "at": "q = (1/11, 0, 1/5)", "equivalent_wavevectors": 8, "frequency_cm-1": 31, "speed_km_per_s": 4.0, "lifetime_ps": 51, "percent_of_heat": 3.3}, {"branch": 3, "at": "q = (0, 0, 1/5)", "equivalent_wavevectors": 2, "frequency_cm-1": 21, "speed_km_per_s": 3.8, "lifetime_ps": 160, "percent_of_heat": 2.9}, {"branch": 1, "at": "q = (1/11, 0, 1/5)", "equivalent_wavevectors": 8, "frequency_cm-1": 12, "speed_km_per_s": 1.7, "lifetime_ps": 200, "percent_of_heat": 2.1}], "heat_capacity_weighted_anharmonic_linewidth_percent_of_frequency": 2.6, "cubic_forces_at_classical_thermal_displacements_percent_of_harmonic": 26, "four_phonon_percent_of_heat_carrying_phonons_scattering": 34, "tunnelling_percent_of_conductivity": 3}, "ground_state": {"method": "r²SCAN+rVV10", "program": "dft", "energy_above_hull_meV_per_atom": 1, "magnetic_order": "none"}, "notes_on_the_results": {"notes": ["In r²SCAN+rVV10 the crystal has no gap, or one of under 0.1 eV. Heat that electrons carry, which is most of a good metal's, is left out, and so is their scattering of phonons. In our test, InAs, InSb and black phosphorus, whose calculated gaps are under 0.1 eV, came within 13% of their measured conductivities. Cu, TiC and θ-TaN came within 15% of the lattice's part in published calculations that have that scattering, but W was 4 times as high. Al was about 2 to 3.5 times as high as published even without it. TiN, HfN, TaC and NbC, which were checked for their high values, were 4 to 9 times as high as published lattice parts.", "The conductivity would be 67% higher without four-phonon scattering, and unchanged in the relaxation-time approximation.", "Our own correction for the longest sound waves, which phono3py's mesh samples poorly, gives 15% of the conductivity.", "Tunnelling isn't calculated again for the mean values without four-phonon scattering, with one isotope of each element and in grains, but is held at 0.15 W/(m K).", "By the fitted force constants, the lowest optical mode at Γ is 47 cm⁻¹, moving the atoms mostly perpendicular to c, with 33% of its kinetic energy on In, 32% on Cd and 30% on As; and the lowest mode of the waves that double the cell, at q = (1/2, 1/2, 0), is 40 cm⁻¹, moving the atoms mostly perpendicular to c, with 42% of its kinetic energy on Cd, 34% on As and 23% on Sn. Under 40 cm⁻¹ the fit can be off by tens of cm⁻¹, and can hide a weak instability.", "A separate calculation of its harmonic spectrum, by frozen waves, found no imaginary mode at its own wavevectors.", "The remaining notes are on the crystal's structure and ground state.", "The ground state's bands, in r²SCAN+rVV10, touch or overlap only slightly, and that functional can close a real gap."]}, "run_times": {"this_property": ["Drawing of randomly displaced supercells: 1 s on 4 vCPUs (AMD EPYC).", "r²SCAN+rVV10 single point, 144 runs: from 12 s (32 atoms, 16 k-points) to 76 s (40 atoms, 60 k-points) on 16 vCPUs, summing to 73 min.", "phono3py and FourPhonon, phonon Boltzmann transport with three-phonon scattering and randomly sampled four-phonon processes, after a fit of force constants to given forces (8 atoms, 1,210 three-phonon q-points): 2.7 min on 16 vCPUs (Intel Xeon).", "Together these used 20 vCPU-hours."]}}